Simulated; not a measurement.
{"formula": "NiRh4Zn2Ge", "space_group": "P4/mmm", "property": "Bader charges", "method": {"name": "r²SCAN, with Bader's analysis of the density", "program": "our DFT code", "known_error": "In our tests on over 100 crystals, our DFT code's and VASP's mean charges of an element differed by 0.01 e in the median, and by about 0.3 e at most, in perchlorates, where our DFT code's match a calculation with all the electrons."}, "notes": ["A Bader charge is not an oxidation state: in a salt it's usually smaller, and in an alloy it also counts how the atoms share the space.", "Our own script averages the atoms' charges, and gives any maximum of the density on a bond between two like atoms of a non-metal or metalloid to those atoms.", "Electrons between the atoms, as in an electride, count as an atom's unless the density has a maximum there.", "The remaining notes are on the crystal's structure and ground state.", "r²SCAN can give a metal moments that are too large, or that the real one lacks, and can choose the wrong order."], "structure": {"cell": {"a": 4.207, "c": 5.935}, "sites": [["Ni", "1a", 0, 0, 0], ["Rh", "4i", 0, 0.5, 0.2527], ["Zn", "1b", 0, 0, 0.5], ["Zn", "1c", 0.5, 0.5, 0], ["Ge", "1d", 0.5, 0.5, 0.5]], "relaxed_in": "r²SCAN", "starting_structure": "a calculated one from the Open Quantum Materials Database"}, "values": {"mean_charges_e": {"Ni": 0.3, "Rh": -0.45, "Zn": 0.5, "Ge": 0.48}, "mean_basin_volumes_Å3": {"Ni": 10.6, "Rh": 15.6, "Zn": 10.1, "Ge": 11.9}}, "ground_state": {"method": "r²SCAN", "program": "our DFT code", "energy_above_hull_meV_per_atom": 34, "magnetic_order": "ferromagnetic"}, "run_times": {"this_property": ["Our DFT code, r²SCAN single point with Bader charges (8 atoms, 810 k-points, spin-polarised): 79 s on 4 vCPUs (AMD EPYC)."]}}